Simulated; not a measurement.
{"formula": "C12H14O16Zn3", "space_group": "P-1", "property": "surface energy and band edges", "of": {"face": "(1 0 1)", "termination": "O, with half a plane of H at 0.50 Å, half a plane of H at 0.77 Å, C at 1.20 Å and C at 1.59 Å beneath it as cut"}, "method": {"name": "r²SCAN+rVV10 on a slab", "program": "dft"}, "notes": ["The cut isn't flat, but goes round some atoms.", "The slab is bare and stoichiometric. A learned potential (PET-OMat) chose its cut and starting positions, from which r²SCAN+rVV10 relaxed it, with its middle held.", "The remaining notes are on the crystal's structure and ground state.", "The gap in r²SCAN+rVV10 is typically 20 to 30% too narrow, by our tests."], "caution": "Some of these results are doubtful; see the notes after them.", "structure": {"cell": {"a": 6.369, "b": 6.989, "c": 9.673, "alpha": 84.36, "beta": 77.54, "gamma": 79.83}, "sites": [["Zn", "1a", 0, 0, 0], ["Zn", "2i", 0.4464, 0.7684, 0.3392], ["H", "2i", 0.0639, 0.4574, 0.7357], ["H", "2i", 0.1169, 0.408, 0.3618], ["H", "2i", 0.2093, 0.5092, 0.056], ["H", "2i", 0.2124, 0.7672, 0.8141], ["H", "2i", 0.2748, 0.0504, 0.6134], ["H", "2i", 0.3338, 0.1841, 0.4793], ["H", "2i", 0.4071, 0.3389, 0.1186], ["C", "2i", 0.0076, 0.6058, 0.6964], ["C", "2i", 0.0832, 0.2657, 0.1785], ["C", "2i", 0.1734, 0.0573, 0.2294], ["C", "2i", 0.1972, 0.6792, 0.5956], ["C", "2i", 0.2617, 0.353, 0.073], ["C", "2i", 0.3304, 0.2684, 0.9289], ["O", "2i", 0.0898, 0.7441, 0.8939], ["O", "2i", 0.133, 0.9148, 0.177], ["O", "2i", 0.2516, 0.6178, 0.4719], ["O", "2i", 0.2839, 0.1089, 0.9049], ["O", "2i", 0.2951, 0.7971, 0.6381], ["O", "2i", 0.2917, 0.0408, 0.3215], ["O", "2i", 0.3022, 0.1833, 0.5825], ["O", "2i", 0.4416, 0.3691, 0.8333]], "relaxed_in": "r²SCAN+rVV10", "starting_structure": "a measured one from the Crystallography Open Database", "slab": {"atoms": 135, "thickness_A": 17.1, "surface_cell": {"a": 6.99, "b": 10.37, "gamma": 91.0}}}, "values": {"surface_energy_J_per_m2": null, "ionisation_energy_eV": null, "electron_affinity_eV": null}, "ground_state": {"method": "r²SCAN+rVV10", "program": "dft", "energy_above_hull_meV_per_atom": 123, "magnetic_order": "none"}, "notes_on_the_results": {"notes": ["More than 3.5 Å below the face, neighbouring atoms move 0.5 Å against each other as the slab relaxes, so it may no longer be a piece of this crystal. So its figures are unreliable, and none is given as a value.", "The cut breaks 2.8 Zn–O (1.99 Å) bonds per nm², besides 2.8 H···O (1.99 Å) hydrogen bonds, for the two new faces together.", "The remaining notes are on the crystal's structure and ground state.", "Its volume ends 6% smaller than in the measured structure from which it began. The calculation leaves out thermal and zero-point expansion."], "on_the_method": {"known_error": "None applies, since it gives no value."}}, "run_times": {"this_property": ["The learned potential PET-OMat, first guess at the structure, which DFT may not use (45 atoms): 19 s on 4 vCPUs (Intel Xeon).", "The learned potential PET-OMat, screening and relaxations of candidate slabs, 5 runs: from 4.0 min (at most 128 atoms, 1 face) to 17 min (at most 200 atoms, 7 faces) on 16 vCPUs, summing to 48 min.", "r²SCAN+rVV10 relaxation in a fixed cell, 6 runs (cell with vacuum): from 36 s (135 atoms, 6 k-points, 8 steps) to 1.7 min (135 atoms, 6 k-points, 14 steps) on 16 vCPUs, summing to 6.0 min.", "r²SCAN+rVV10 single point, 11 runs: from 8 s (45 atoms, 36 k-points) to 43 s (135 atoms, 12 k-points, cell with vacuum) on 16 vCPUs, summing to 3.5 min.", "r²SCAN+rVV10 single point with band energies, 5 runs: from 5 s (45 atoms, 18 k-points, bands at 1 k-point) to 70 s (135 atoms, 6 k-points, bands at 17 k-points, cell with vacuum) on 16 vCPUs (AMD EPYC), summing to 3.2 min.", "HSE06 single point with band energies (45 atoms, 18 k-points, bands at 7 k-points): 28 s on 16 vCPUs (AMD EPYC).", "HSE06 single point, 2 runs (90 atoms, 4 k-points, cell with vacuum): 59 to 61 s each on 16 vCPUs.", "Together these used 17 vCPU-hours.", "These runs were for 3 cuts of its faces together."]}}